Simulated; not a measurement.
{"formula": "Al6Ge5", "space_group": "R-3c", "property": "point defect", "of": {"defect": "B on Ge's site", "site": ["Ge", "18e", 0.3498, 0, 0.25]}, "method": {"name": "HSE06 supercell at one k-point, with the atoms held where r²SCAN left them after a search in PBEsol, and corrected for its size", "program": "VASP 6.6.1, with our DFT code for the band gap and the permittivities, and pydefect 0.10.1 for the correction", "known_error": "Only two deep acceptors' levels were checked, which were 0.06 and 0.13 eV deeper than measured."}, "notes": ["Only the nearest neighbours are listed, so longer bonds may be left out.", "A shallow level's depth isn't the hybrid's own, since the model takes its mass and permittivity from the study in r²SCAN."], "caution": "Some of these results are doubtful; see the notes after them.", "values": {"host_band_gap_eV": 0.83, "stable_charges": [0, -1], "transition_levels": [{"charges": "0/-1", "above_valence_band_eV": 0.0, "below_conduction_band_eV": 0.83, "kind": "shallow acceptor"}]}, "structure": {"cell": {"a": 11.456, "c": 11.665}, "sites": [["Al", "36f", 0.0763, 0.2388, 0.4091], ["Ge", "12c", 0, 0, 0.1435], ["Ge", "18e", 0.3498, 0, 0.25]], "relaxed_in": "r²SCAN", "starting_structure": "a calculated one from the Materials Project"}, "ground_state": {"method": "r²SCAN", "program": "our DFT code", "energy_above_hull_meV_per_atom": 47, "magnetic_order": "none"}, "notes_on_the_results": {"notes": ["Charges from +1 to −1 were calculated, in a supercell of 66 atoms whose images lie 11.5 Å apart. There, at one mean-value k-point, away from Γ, VASP relaxed seven defect structures with PBEsol, and then, with r²SCAN, the best at each charge that the defect held. A relaxation stops, often at its first step in the second functional, once it is predicted to gain under 4 meV more in the first or 8 meV in the second, and that gain is counted. One that runs out of steps may have up to 50 meV left. The size correction (after Kumagai and Oba) uses a static permittivity of 32 to 49 by axis. Of two sites it is on the one that is lowest at a charge of −1, by 0.58 eV in PBEsol. Its other charges were started only there, and on another site its levels may differ.", "VASP then ran HSE06 on two of the defect's structures and on the perfect cell, with the atoms held. Those are the states that were stable in r²SCAN or might become so, and the hybrid hasn't tested any other charge. The valence-band top is the perfect cell's highest level, moved by r²SCAN's step from its k-point to the true top, and the gap of 0.8 eV is HSE06's by our DFT code.", "As the Fermi level rises through the gap, the defect's charge goes from 0 to −1. (0/−1) is shallow: no deeper state of its hole was found, and a hydrogen-like model with a calculated band mass of 0.4 free-electron masses binds it by under 0.01 eV. No positive state was found to be stable in the gap.", "Counting from the valence-band top, the study from r²SCAN's energies, in the same gap, has (0/−1) shallow, under 0.01 eV from the valence-band top by a hydrogen-like model.", "At a charge of −1, it has 6 Al at 2.25 to 2.31 Å, where Ge had 6 Al at 2.55 to 2.63 Å.", "In HSE06 some of the charge is in a band at a charge of 0, so that state is left out.", "These further numbers aren't settled. A state at a charge of 0 isn't counted, since some of the charge is in a band. If it is counted, then by HSE06's own states, at 0 and −1, (0/−1) lies 0.08 eV inside the valence band. The energy of so spread a hole depends on the cell. At its one k-point, the perfect crystal's highest filled level lies 0.29 eV below the valence-band top, and the hole gains up to 0.10 eV by exchange with itself.", "The remaining notes are on the crystal's structure and ground state.", "At its size, the gap in r²SCAN is typically 20 to 40% too narrow, by our tests, and can be under half the real one."]}, "run_times": {"this_property": ["Our DFT code, r²SCAN single point (22 atoms, 3×3×3 k-mesh): 7 s on 4 vCPUs (AMD EPYC).", "Our DFT code, HSE06 single point with band energies (22 atoms, 54 k-points, bands at 6 k-points): 5.0 min on 16 vCPUs (AMD EPYC).", "Our DFT code, r²SCAN single point with band energies (22 atoms, 54 k-points, bands at 4 k-points): 11 s on 4 vCPUs (AMD EPYC).", "Our DFT code, r²SCAN DFPT Γ-point phonons, permittivity and Born charges with their ground state (22 atoms, 54 k-points, 250-point k-mesh for the density and further k-points of its own for the field's response): 2.5 min on 16 vCPUs (AMD EPYC).", "pydefect, finite-size charge corrections, 7 runs: 2 to 3 s each on 4 vCPUs (AMD EPYC), summing to 18 s.", "Its runs, timed or not, include those on the perfect crystal, and the semilocal search for the defect's structures."]}}